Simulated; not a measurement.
{"formula": "LiCa2C3H", "space_group": "P4/mbm", "property": "lattice thermal conductivity", "of": {"temperature_K": 300}, "method": {"name": "harmonic phonons by finite displacements in r²SCAN", "program": "Our DFT code for the forces and phonopy 4.13 for the interpolation, with our own scripts for the force constants and sums", "known_error": "In our tests of r²SCAN, 11 of 136 crystals with a measured structure had an imaginary mode, and in 7 crystals whose lowest mode was at 20i to 73i cm⁻¹, VASP's lay within 9 cm⁻¹ of it."}, "notes": ["The remaining notes are on the crystal's structure and ground state.", "The gap in r²SCAN is typically 20 to 30% too narrow, by our tests."], "caution": "Some of these results are doubtful; see the notes after them.", "values": {"conductivity_W_per_m_K": null}, "structure": {"cell": {"a": 6.792, "c": 3.75}, "sites": [["Li", "2a", 0, 0, 0], ["Ca", "4h", 0.1815, 0.6815, 0.5], ["C", "2d", 0, 0.5, 0], ["C", "4g", 0.3624, 0.8624, 0], ["H", "2b", 0, 0, 0.5]], "relaxed_in": "r²SCAN", "starting_structure": "a measured one from the Crystallography Open Database"}, "ground_state": {"method": "r²SCAN", "program": "our DFT code", "energy_above_hull_meV_per_atom": 0, "magnetic_order": "none"}, "notes_on_the_results": {"notes": ["No conductivity was calculated, since the Boltzmann equation needs every phonon to be real.", "There are imaginary modes at 1 of the 7 wavevectors that were calculated. The lowest calculated mode is 61i cm⁻¹ at M. It has 49% of its kinetic energy on Li, 33% on C and 18% on Ca, and moves the atoms mostly perpendicular to c. Li moves furthest. So the crystal would distort at 0 K, unless zero-point motion prevents it. Heat can make such a structure stable, which harmonic phonons can't show."]}, "run_times": {"this_property": ["Our DFT code, r²SCAN single point (14 atoms, 256 k-points): 13 s on 4 vCPUs (AMD EPYC).", "Our DFT code, r²SCAN single point, 47 runs: from 10 s (14 atoms, 256 k-points) to 65 s (56 atoms, 64 k-points) on 16 vCPUs, summing to 22 min.", "Our DFT code, r²SCAN DFPT permittivity and Born charges with their ground state (14 atoms, 80 k-points, further k-points of its own for the field's response): 12 s on 16 vCPUs (AMD EPYC).", "phonopy, phonon spectrum and thermal properties from given force constants (14 atoms): 4 s on 4 vCPUs (Intel Xeon).", "phonopy, phonon density of states from given force constants (14 atoms): 3 s on 4 vCPUs (Intel Xeon).", "Together these used 6.1 vCPU-hours."]}}